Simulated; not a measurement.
{"formula": "Nb3S4", "space_group": "C2/m", "property": "electric field gradients and quadrupole couplings", "method": {"name": "r²SCAN", "program": "dft", "known_error": "In our tests on 74 crystals, none a known magnet or with a U, 83 quadrupole couplings lay typically 10% from the measured ones, but small ones can be far off, and in four salts with nearly degenerate d orbitals Fe's Mössbauer splittings were mostly 1.6 to 3 times too large."}, "notes": ["The gradients are for atoms at rest. Vzz is the tensor's principal value of largest size. A coupling is the size of eQVzz/h, for the isotope's tabulated quadrupole moment Q (Stone, IAEA, INDC(NDS)-0833, 2021). A site's number counts its element's sites in the structure's order.", "The gradients are those of the magnetic state, whose order, uneven filling of the orbitals or slight distortion can give a site a gradient or an asymmetry that the structure's symmetry forbids. Where it makes a site's atoms differ, the largest is given. An NQR line leaves out the hyperfine field of that order, which would split it.", "The remaining notes are on the crystal's structure and ground state.", "r²SCAN can give a metal moments that are too large, or that the real one lacks, and can choose the wrong order."], "caution": "Some of these results are doubtful; see the notes after them.", "structure": {"cell": {"a": 13.53, "b": 3.369, "c": 6.075, "beta": 114.4}, "sites": [["Nb", "2a", 0, 0, 0], ["Nb", "4i", 0.2585, 0, 0.3182], ["S", "4i", 0.1081, 0, 0.4479], ["S", "4i", 0.3608, 0, 0.0201]], "relaxed_in": "r²SCAN", "starting_structure": "a calculated one from the Alexandria database"}, "values": {"sites": {"Nb1": {"Vzz_1e21_V_per_m2": -2.04, "asymmetry": 0.71, "Vzz_axis": "towards a neighbouring S", "isotope": "93Nb", "quadrupole_coupling_size_MHz": 15.8, "highest_NQR_line_MHz": 2.52}, "Nb2": {"Vzz_1e21_V_per_m2": -2.95, "asymmetry": 0.3, "Vzz_axis": "along a", "isotope": "93Nb", "quadrupole_coupling_size_MHz": 22.8, "highest_NQR_line_MHz": 3.77}, "S1": {"Vzz_1e21_V_per_m2": 1.98, "asymmetry": 0.82, "isotope": "33S", "quadrupole_coupling_size_MHz": 3.33, "highest_NQR_line_MHz": 1.84}, "S2": {"Vzz_1e21_V_per_m2": -1.55, "asymmetry": 0.96, "isotope": "33S", "quadrupole_coupling_size_MHz": 2.6, "highest_NQR_line_MHz": 1.49}}}, "ground_state": {"method": "r²SCAN", "program": "dft", "energy_above_hull_meV_per_atom": 52, "magnetic_order": "antiferromagnetic"}, "notes_on_the_results": {"notes": ["By Löwdin's projections, Nb1's d orbitals hold 4.09 electrons, and dxy + dx²−y² − (dxz + dyz)/2 − dz² is +0.08, with z along the axis of Vzz; Nb2's d orbitals hold 4.20 electrons, and dxy + dx²−y² − (dxz + dyz)/2 − dz² is −0.12, with z along the axis of Vzz. These counts move charge from anions to cations, so they compare only between sites with like neighbours, and to about 0.03 electron. A positive imbalance makes Vzz more positive, but uneven p orbitals, which aren't counted, often outweigh it.", "At S1 and S2, a coarser mesh of k-points may change the gradient by up to a quarter, or by 0.04 × 10²¹ V/m² where it is small.", "Where the asymmetry is near 1, Vzz's sign and axis say little.", "The remaining notes are on the crystal's structure and ground state.", "The crystal lies 52 meV per atom above another structure of this formula, one from the Materials Project in space group P6_3/m.", "The ground state's bands, in r²SCAN, touch or overlap only slightly, and that functional can close a real gap."]}, "run_times": {"this_property": ["r²SCAN single point with electric field gradients, 2 runs (14 atoms, spin-polarised): 57 s (392 k-points) and 93 s (810 k-points) on 16 vCPUs (AMD EPYC).", "r²SCAN single point (14 atoms, 480 k-points, spin-polarised): 84 s on 16 vCPUs (AMD EPYC).", "Together these used 62 vCPU-minutes."]}}